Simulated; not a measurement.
{"material": "amorphous Sc₀.₇Zr₀.₃O₁N₀.₄₃ on Ge", "family": "amorphous insulators on silicon, germanium and other cubic channels", "design": {"channel": "Ge", "host": "Sc", "guest": "Zr", "share": 0.3, "nitrogen": 0.3}, "what": "one periodic stack of amorphous Sc₀.₇Zr₀.₃O₁N₀.₄₃ and Ge(001), with two interfaces", "formula": "Sc37Zr16Ge88N27O63", "method": "A stack is periodic, with two abrupt interfaces on Ge(001), and has no native oxide, interlayer, hydrogen or fixed charge. The insulator has just enough extra anions to take the electrons of the faces' cut bonds. The insulator was melted and quenched between the faces by the learned potential PET-MAD, with every mass set to 25 u, under restraints that keep the channel whole, its back bonds free of anions, the anions apart and the film unpolarised. Then r²SCAN relaxed it for up to about eight steps at one k-point, with the channel's inner planes held, and lined up the two sides by the potentials at their atoms. The insulator's edges are medians over 6 cells of the glass alone, which PET-MAD quenched and r²SCAN relaxed. They are from PBE0 with 1/ε∞ of exact exchange, in one snapshot of PET-MAD's zero-point and 300 K vibrations. The channel's edges are HSE06's at r²SCAN's lattice, with the valence edge raised as spin–orbit coupling raises r²SCAN's. The code is our DFT code, but for the channel's lattice and spin–orbit shift and the glass's ε∞, which are VASP's.", "check_against_measurements": {"summary": "This method failed its check, against internal photoemission from one group on 12 channels and photoemission from seven groups on silicon. Between channels, a change in the insulator's conduction edge over the channel's valence edge was 0.68 eV off (root mean square), where 0.5 was allowed and predicting no change gives 0.70. A change of insulator was 0.69 eV off for electrons, against 0.64, and 0.87 for holes, against 0.92. Without silica, both were about twice as far off as predicting no change. Against internal photoemission, the conduction edges of insulators other than silica lay 0.5 eV too low on silicon, on average, and 0.5 eV too high on germanium. Barriers for holes were 0.7 eV too high on average, and Al₂O₃'s and HfO₂'s on silicon 0.9 to 2.3 eV too high. Nine of the alloy channels weren't compared, SiGe among them. The channel's gap, which the barrier for electrons subtracts, is unchecked, as are the density, the permittivity and the bonds.", "properties": {}}, "caveats": ["The potential feels no long-range field, and it sets where the ions near the interface end up, and so the interface's dipole. Melting eight pairs again in r²SCAN moved their mean barriers by up to 0.7 eV, and the standard errors leave that out.", "A stack has a gap if r²SCAN gives it over 0.3 eV at its one k-point. The others are averaged in, and the mean is unsound if they are the majority.", "By our own rule, a cell is partly crystallised if its cations' strongest Bragg peak is over half a perfect crystal's. Glassy ones have 0.15 to 0.4 of it, and some lie between.", "The hybrid's gaps of these glasses can miss those of real films by about 2 eV either way. Silica's is 9.9 eV against a measured 8.9 (Afanas'ev and Stesmans, 2000)."], "this_stack": {"electron_barrier_ev": 2.132, "hole_barrier_ev": 1.134, "r2scan_gap_at_one_k_point_ev": 0.339}, "mean_of_all_stacks": {"electron_barrier_ev": 1.889, "hole_barrier_ev": 1.379, "percent_with_a_gap": 50.0}, "partly_crystallised": false, "strongest_bragg_peak_of_the_cations": 0.345, "mean_atom_of_the_channel_faces": {"bonds_to_insulator_anions": 1.812, "bonds_to_insulator_cations": 0.062, "bonds_along_the_face": 0.125, "share_with_under_four_bonds": 0.062}, "largest_force_left_ev_angstrom": 0.693, "quench_ps": 14.1, "structure_from_learned_potential": {"lattice_angstrom": [[11.361, 0.0, 0.0], [0.0, 11.361, 0.0], [0.0, 0.0, 32.249]], "sites_fractional": [["Ge", 0.0339, 0.0338, 0.4376], ["Ge", 0.2471, 0.2403, 0.4392], ["Ge", 0.0163, 0.5208, 0.4464], ["Ge", 0.2324, 0.7205, 0.4545], ["Ge", 0.5527, 0.0486, 0.4353], ["Ge", 0.7158, 0.2138, 0.4325], ["Ge", 0.524, 0.5117, 0.4427], ["Ge", 0.7264, 0.7386, 0.4421], ["Ge", 0.1285, 0.3863, 0.3987], ["Ge", 0.3843, 0.1256, 0.3954], ["Ge", 0.1412, 0.872, 0.4019], ["Ge", 0.3728, 0.6249, 0.4023], ["Ge", 0.6272, 0.3769, 0.3945], ["Ge", 0.8803, 0.1274, 0.3942], ["Ge", 0.6255, 0.8777, 0.3954], ["Ge", 0.8776, 0.6297, 0.4001], ["Ge", 0.0052, 0.2582, 0.3532], ["Ge", 0.2541, 0.9982, 0.3537], ["Ge", 0.0039, 0.7558, 0.3557], ["Ge", 0.2548, 0.5039, 0.3539], ["Ge", 0.4997, 0.2553, 0.3511], ["Ge", 0.7547, 0.9985, 0.3516], ["Ge", 0.4949, 0.7501, 0.3545], ["Ge", 0.7564, 0.5045, 0.3535], ["Ge", 0.125, 0.125, 0.3083], ["Ge", 0.375, 0.375, 0.3083], ["Ge", 0.125, 0.625, 0.3083], ["Ge", 0.375, 0.875, 0.3083], ["Ge", 0.625, 0.125, 0.3083], ["Ge", 0.875, 0.375, 0.3083], ["Ge", 0.625, 0.625, 0.3083], ["Ge", 0.875, 0.875, 0.3083], ["Ge", 0.0, 0.0, 0.2642], ["Ge", 0.25, 0.25, 0.2642], ["Ge", 0.0, 0.5, 0.2642], ["Ge", 0.25, 0.75, 0.2642], ["Ge", 0.5, 0.0, 0.2642], ["Ge", 0.75, 0.25, 0.2642], ["Ge", 0.5, 0.5, 0.2642], ["Ge", 0.75, 0.75, 0.2642], ["Ge", 0.125, 0.375, 0.2202], ["Ge", 0.375, 0.125, 0.2202], ["Ge", 0.125, 0.875, 0.2202], ["Ge", 0.375, 0.625, 0.2202], ["Ge", 0.625, 0.375, 0.2202], ["Ge", 0.875, 0.125, 0.2202], ["Ge", 0.625, 0.875, 0.2202], ["Ge", 0.875, 0.625, 0.2202], ["Ge", 0.0, 0.25, 0.1761], ["Ge", 0.25, 0.0, 0.1761], ["Ge", 0.0, 0.75, 0.1761], ["Ge", 0.25, 0.5, 0.1761], ["Ge", 0.5, 0.25, 0.1761], ["Ge", 0.75, 0.0, 0.1761], ["Ge", 0.5, 0.75, 0.1761], ["Ge", 0.75, 0.5, 0.1761], ["Ge", 0.125, 0.125, 0.1321], ["Ge", 0.375, 0.375, 0.1321], ["Ge", 0.125, 0.625, 0.1321], ["Ge", 0.375, 0.875, 0.1321], ["Ge", 0.625, 0.125, 0.1321], ["Ge", 0.875, 0.375, 0.1321], ["Ge", 0.625, 0.625, 0.1321], ["Ge", 0.875, 0.875, 0.1321], ["Ge", 0.995, 0.0101, 0.0849], ["Ge", 0.2392, 0.26, 0.0866], ["Ge", 0.9993, 0.5039, 0.0879], ["Ge", 0.2571, 0.7467, 0.0864], ["Ge", 0.4976, 0.002, 0.0867], ["Ge", 0.7471, 0.2523, 0.0838], ["Ge", 0.5048, 0.4955, 0.0878], ["Ge", 0.7469, 0.7546, 0.0901], ["Ge", 0.1196, 0.3947, 0.0383], ["Ge", 0.3658, 0.1308, 0.0461], ["Ge", 0.1332, 0.8814, 0.0454], ["Ge", 0.3967, 0.6269, 0.0428], ["Ge", 0.6209, 0.378, 0.0379], ["Ge", 0.8743, 0.1418, 0.0341], ["Ge", 0.6343, 0.8807, 0.0444], ["Ge", 0.8699, 0.6293, 0.047], ["Ge", 0.9572, 0.3184, 0.988], ["Ge", 0.2413, 0.0145, 0.9987], ["Ge", 0.9772, 0.7824, 0.0095], ["Ge", 0.2831, 0.4986, 0.9971], ["Ge", 0.4614, 0.266, 0.9977], ["Ge", 0.766, 0.9833, 0.9946], ["Ge", 0.5554, 0.7232, 0.9988], ["Ge", 0.748, 0.5178, 0.9975], ["O", 0.7333, 0.1643, 0.7158], ["Sc", 0.5883, 0.473, 0.6853], ["Sc", 0.4936, 0.9897, 0.9382], ["Zr", 0.6612, 0.8321, 0.5402], ["O", 0.4745, 0.4805, 0.9019], ["O", 0.4501, 0.2412, 0.8395], ["O", 0.3337, 0.4833, 0.8297], ["Sc", 0.8303, 0.3223, 0.6905], ["Sc", 0.8549, 0.3529, 0.5262], ["O", 0.3469, 0.9278, 0.9709], ["O", 0.9507, 0.4347, 0.4842], ["O", 0.0944, 0.3145, 0.8221], ["O", 0.077, 0.5186, 0.5923], ["O", 0.7449, 0.0024, 0.5433], ["Sc", 0.788, 0.7773, 0.9313], ["Sc", 0.1439, 0.6676, 0.5368], ["Sc", 0.4085, 0.725, 0.5499], ["N", 0.0849, 0.058, 0.8677], ["N", 0.8926, 0.8825, 0.9779], ["Sc", 0.611, 0.2683, 0.6177], ["Zr", 0.3226, 0.0126, 0.7629], ["O", 0.1264, 0.15, 0.46], ["Sc", 0.2076, 0.2596, 0.9464], ["O", 0.948, 0.2416, 0.7422], ["O", 0.2441, 0.3916, 0.6589], ["O", 0.8633, 0.1972, 0.8334], ["N", 0.2277, 0.0674, 0.5529], ["O", 0.7066, 0.4094, 0.7285], ["Sc", 0.8755, 0.8313, 0.7505], ["Sc", 0.4686, 0.3001, 0.899], ["O", 0.1857, 0.1969, 0.703], ["Zr", 0.0995, 0.924, 0.7026], ["Zr", 0.7366, 0.5642, 0.7682], ["Sc", 0.1526, 0.7327, 0.7825], ["O", 0.6784, 0.7487, 0.8829], ["Zr", 0.6562, 0.1428, 0.524], ["Sc", 0.7478, 0.0974, 0.901], ["N", 0.2723, 0.2611, 0.889], ["N", 0.6856, 0.8726, 0.7147], ["O", 0.9849, 0.9808, 0.4842], ["N", 0.0545, 0.7733, 0.7302], ["O", 0.8394, 0.6667, 0.7219], ["O", 0.8721, 0.9652, 0.7944], ["O", 0.4644, 0.4213, 0.7379], ["Sc", 0.7844, 0.8535, 0.8406], ["N", 0.5044, 0.4268, 0.5862], ["O", 0.4896, 0.7742, 0.9508], ["Sc", 0.1112, 0.2138, 0.7623], ["O", 0.297, 0.2647, 0.4907], ["N", 0.6616, 0.2051, 0.7938], ["O", 0.6061, 0.6259, 0.6435], ["Zr", 0.6463, 0.5342, 0.5901], ["Zr", 0.268, 0.087, 0.867], ["Sc", 0.9081, 0.4986, 0.622], ["Sc", 0.0327, 0.7316, 0.8812], ["N", 0.6673, 0.636, 0.9679], ["N", 0.856, 0.4308, 0.9682], ["Zr", 0.3428, 0.3016, 0.7094], ["O", 0.637, 0.4825, 0.8115], ["O", 0.7135, 0.1185, 0.6325], ["Sc", 0.5909, 0.255, 0.739], ["O", 0.1347, 0.8341, 0.9195], ["Zr", 0.3962, 0.8318, 0.8349], ["O", 0.8094, 0.7825, 0.566], ["Sc", 0.2975, 0.7704, 0.9386], ["O", 0.6892, 0.9996, 0.8532], ["O", 0.0838, 0.8892, 0.6403], ["O", 0.0441, 0.3297, 0.9373], ["N", 0.4467, 0.7054, 0.792], ["O", 0.9521, 0.9954, 0.5809], ["O", 0.9146, 0.9706, 0.7074], ["Sc", 0.8982, 0.9006, 0.5256], ["O", 0.5784, 0.6715, 0.5516], ["O", 0.8085, 0.4901, 0.5659], ["N", 0.3455, 0.3616, 0.9752], ["O", 0.0989, 0.5564, 0.8756], ["O", 0.7402, 0.2512, 0.5676], ["O", 0.0489, 0.802, 0.5569], ["Sc", 0.0803, 0.3022, 0.67], ["N", 0.3693, 0.7054, 0.8853], ["N", 0.0107, 0.7742, 0.8202], ["N", 0.6804, 0.9857, 0.9467], ["O", 0.9091, 0.6542, 0.9186], ["Sc", 0.9219, 0.8107, 0.6128], ["O", 0.8953, 0.877, 0.8906], ["O", 0.4832, 0.178, 0.9506], ["Zr", 0.5519, 0.0912, 0.8276], ["O", 0.6123, 0.6307, 0.726], ["Zr", 0.0275, 0.9916, 0.9233], ["N", 0.7538, 0.8227, 0.4873], ["Sc", 0.1194, 0.9518, 0.5831], ["O", 0.2542, 0.351, 0.5618], ["Sc", 0.8285, 0.1372, 0.774], ["Sc", 0.5465, 0.6486, 0.9072], ["Sc", 0.7292, 0.3244, 0.8372], ["Sc", 0.149, 0.2116, 0.5293], ["O", 0.7331, 0.7486, 0.7911], ["Sc", 0.2873, 0.3169, 0.8213], ["Sc", 0.4629, 0.53, 0.7908], ["O", 0.6227, 0.6254, 0.4579], ["O", 0.8984, 0.5036, 0.7774], ["Zr", 0.2391, 0.4752, 0.6039], ["N", 0.4988, 0.1848, 0.5587], ["N", 0.7226, 0.4103, 0.6418], ["O", 0.4754, 0.8866, 0.562], ["O", 0.4808, 0.4444, 0.4895], ["N", 0.7416, 0.2556, 0.4852], ["O", 0.8714, 0.6598, 0.6394], ["N", 0.4862, 0.9563, 0.7897], ["Sc", 0.575, 0.8003, 0.7611], ["O", 0.105, 0.0325, 0.7592], ["O", 0.91, 0.1308, 0.919], ["Sc", 0.8681, 0.15, 0.5949], ["O", 0.2853, 0.6331, 0.5803], ["Zr", 0.7575, 0.0083, 0.6814], ["O", 0.897, 0.4076, 0.8645], ["O", 0.2546, 0.5932, 0.9526], ["N", 0.287, 0.7565, 0.5059], ["O", 0.4267, 0.1638, 0.7375], ["N", 0.1122, 0.6235, 0.4736], ["O", 0.5128, 0.3041, 0.6731], ["Sc", 0.056, 0.9542, 0.8146], ["Sc", 0.3018, 0.5408, 0.8876], ["N", 0.4271, 0.9953, 0.8787], ["O", 0.7776, 0.8695, 0.6406], ["Zr", 0.7231, 0.7257, 0.6766], ["Zr", 0.4265, 0.3434, 0.5377], ["O", 0.2487, 0.3389, 0.76], ["O", 0.2593, 0.1392, 0.8065], ["O", 0.982, 0.2437, 0.5509], ["O", 0.1196, 0.5623, 0.7726], ["Zr", 0.4039, 0.0379, 0.539], ["Sc", 0.9963, 0.5759, 0.7263], ["Sc", 0.9939, 0.2329, 0.8702], ["N", 0.2434, 0.8909, 0.8111], ["Sc", 0.955, 0.486, 0.9147], ["O", 0.6478, 0.2399, 0.8841], ["O", 0.2762, 0.9255, 0.7132], ["N", 0.5186, 0.0378, 0.4898], ["Sc", 0.0317, 0.4809, 0.8192], ["N", 0.1581, 0.0858, 0.9578], ["N", 0.9737, 0.4433, 0.6816], ["O", 0.9419, 0.2221, 0.6454]]}, "structure_after_r2scan": {"lattice_angstrom": [[11.361, 0.0, 0.0], [0.0, 11.361, 0.0], [0.0, 0.0, 32.249]], "sites_fractional": [["Ge", 0.0266, 0.026, 0.4382], ["Ge", 0.2423, 0.2301, 0.4392], ["Ge", 0.0153, 0.515, 0.4465], ["Ge", 0.2355, 0.7195, 0.4502], ["Ge", 0.5508, 0.0447, 0.4375], ["Ge", 0.7112, 0.2099, 0.4345], ["Ge", 0.5207, 0.5052, 0.4423], ["Ge", 0.7225, 0.7333, 0.4432], ["Ge", 0.1262, 0.3795, 0.3983], ["Ge", 0.3825, 0.1198, 0.3951], ["Ge", 0.137, 0.8703, 0.4009], ["Ge", 0.3739, 0.6199, 0.4006], ["Ge", 0.6264, 0.3716, 0.3946], ["Ge", 0.8758, 0.1249, 0.3952], ["Ge", 0.6231, 0.876, 0.395], ["Ge", 0.8747, 0.6251, 0.3995], ["Ge", 0.0015, 0.2532, 0.3534], ["Ge", 0.2514, 0.9959, 0.3533], ["Ge", 0.0011, 0.7528, 0.3554], ["Ge", 0.2517, 0.5004, 0.3536], ["Ge", 0.4976, 0.2523, 0.3514], ["Ge", 0.7526, 0.9967, 0.3518], ["Ge", 0.4954, 0.7479, 0.3542], ["Ge", 0.7528, 0.5016, 0.3535], ["Ge", 0.125, 0.125, 0.3083], ["Ge", 0.375, 0.375, 0.3083], ["Ge", 0.125, 0.625, 0.3083], ["Ge", 0.375, 0.875, 0.3083], ["Ge", 0.625, 0.125, 0.3083], ["Ge", 0.875, 0.375, 0.3083], ["Ge", 0.625, 0.625, 0.3083], ["Ge", 0.875, 0.875, 0.3083], ["Ge", 0.0, 0.0, 0.2642], ["Ge", 0.25, 0.25, 0.2642], ["Ge", 0.0, 0.5, 0.2642], ["Ge", 0.25, 0.75, 0.2642], ["Ge", 0.5, 0.0, 0.2642], ["Ge", 0.75, 0.25, 0.2642], ["Ge", 0.5, 0.5, 0.2642], ["Ge", 0.75, 0.75, 0.2642], ["Ge", 0.125, 0.375, 0.2202], ["Ge", 0.375, 0.125, 0.2202], ["Ge", 0.125, 0.875, 0.2202], ["Ge", 0.375, 0.625, 0.2202], ["Ge", 0.625, 0.375, 0.2202], ["Ge", 0.875, 0.125, 0.2202], ["Ge", 0.625, 0.875, 0.2202], ["Ge", 0.875, 0.625, 0.2202], ["Ge", 0.0, 0.25, 0.1761], ["Ge", 0.25, 0.0, 0.1761], ["Ge", 0.0, 0.75, 0.1761], ["Ge", 0.25, 0.5, 0.1761], ["Ge", 0.5, 0.25, 0.1761], ["Ge", 0.75, 0.0, 0.1761], ["Ge", 0.5, 0.75, 0.1761], ["Ge", 0.75, 0.5, 0.1761], ["Ge", 0.125, 0.125, 0.1321], ["Ge", 0.375, 0.375, 0.1321], ["Ge", 0.125, 0.625, 0.1321], ["Ge", 0.375, 0.875, 0.1321], ["Ge", 0.625, 0.125, 0.1321], ["Ge", 0.875, 0.375, 0.1321], ["Ge", 0.625, 0.625, 0.1321], ["Ge", 0.875, 0.875, 0.1321], ["Ge", 0.9939, 0.0089, 0.0853], ["Ge", 0.2397, 0.2581, 0.0871], ["Ge", 0.9996, 0.5025, 0.0887], ["Ge", 0.2569, 0.7458, 0.0874], ["Ge", 0.4979, 0.9995, 0.0876], ["Ge", 0.7474, 0.25, 0.0845], ["Ge", 0.504, 0.4947, 0.0883], ["Ge", 0.7463, 0.7552, 0.0902], ["Ge", 0.1186, 0.3902, 0.0393], ["Ge", 0.3629, 0.1237, 0.0472], ["Ge", 0.1322, 0.8774, 0.0464], ["Ge", 0.3926, 0.6241, 0.0433], ["Ge", 0.6169, 0.3715, 0.0392], ["Ge", 0.8702, 0.135, 0.0342], ["Ge", 0.6303, 0.8776, 0.0438], ["Ge", 0.8646, 0.622, 0.0482], ["Ge", 0.9538, 0.3125, 0.9908], ["Ge", 0.2404, 0.0068, 0.9995], ["Ge", 0.9678, 0.7822, 0.0139], ["Ge", 0.2811, 0.491, 0.9988], ["Ge", 0.4571, 0.2568, 0.9989], ["Ge", 0.7611, 0.9788, 0.9939], ["Ge", 0.5513, 0.7177, 0.9992], ["Ge", 0.7425, 0.5102, 0.9996], ["O", 0.726, 0.1424, 0.72], ["Sc", 0.5834, 0.4571, 0.6875], ["Sc", 0.4913, 0.9758, 0.9392], ["Zr", 0.6563, 0.8221, 0.542], ["O", 0.4696, 0.4698, 0.9038], ["O", 0.4335, 0.2143, 0.8439], ["O", 0.3299, 0.4642, 0.8323], ["Sc", 0.8394, 0.299, 0.6995], ["Sc", 0.8526, 0.3461, 0.5274], ["O", 0.3452, 0.9167, 0.9732], ["O", 0.9535, 0.4335, 0.4863], ["O", 0.085, 0.2995, 0.8234], ["O", 0.0796, 0.4585, 0.6074], ["O", 0.7393, 0.9923, 0.5458], ["Sc", 0.7828, 0.7674, 0.933], ["Sc", 0.1466, 0.6741, 0.5302], ["Sc", 0.405, 0.7124, 0.5488], ["N", 0.0816, 0.045, 0.8696], ["N", 0.8898, 0.8781, 0.98], ["Sc", 0.6111, 0.2501, 0.6214], ["Zr", 0.3147, 0.0006, 0.7628], ["O", 0.1212, 0.1416, 0.4591], ["Sc", 0.2029, 0.2518, 0.9498], ["O", 0.9275, 0.2254, 0.7508], ["O", 0.2684, 0.398, 0.6601], ["O", 0.846, 0.1765, 0.8415], ["N", 0.2249, 0.0549, 0.5543], ["O", 0.7023, 0.3921, 0.7305], ["Sc", 0.8699, 0.8169, 0.7516], ["Sc", 0.4627, 0.2883, 0.901], ["O", 0.1676, 0.2119, 0.6981], ["Zr", 0.0949, 0.9056, 0.7034], ["Zr", 0.7294, 0.5498, 0.7696], ["Sc", 0.1411, 0.7175, 0.7865], ["O", 0.678, 0.734, 0.8845], ["Zr", 0.6534, 0.1338, 0.5262], ["Sc", 0.7489, 0.0894, 0.8981], ["N", 0.2618, 0.2531, 0.8922], ["N", 0.6823, 0.856, 0.7165], ["O", 0.9786, 0.9745, 0.4851], ["N", 0.0482, 0.7598, 0.7337], ["O", 0.8337, 0.6516, 0.7236], ["O", 0.87, 0.9512, 0.796], ["O", 0.4603, 0.4055, 0.7401], ["Sc", 0.7875, 0.8371, 0.8417], ["N", 0.4797, 0.4276, 0.5855], ["O", 0.4888, 0.7681, 0.9508], ["Sc", 0.1008, 0.207, 0.7578], ["O", 0.2947, 0.2525, 0.4899], ["N", 0.6482, 0.1934, 0.7973], ["O", 0.5956, 0.614, 0.6446], ["Zr", 0.6346, 0.5204, 0.5921], ["Zr", 0.2661, 0.0808, 0.8694], ["Sc", 0.8863, 0.471, 0.6258], ["Sc", 0.0272, 0.7218, 0.8846], ["N", 0.6619, 0.6273, 0.9699], ["N", 0.8522, 0.4236, 0.9715], ["Zr", 0.3363, 0.2936, 0.7097], ["O", 0.6309, 0.4684, 0.8139], ["O", 0.7155, 0.1077, 0.6351], ["Sc", 0.5827, 0.2378, 0.7404], ["O", 0.1303, 0.8223, 0.923], ["Zr", 0.3877, 0.8167, 0.8354], ["O", 0.8061, 0.7733, 0.5663], ["Sc", 0.2941, 0.761, 0.9399], ["O", 0.6845, 0.983, 0.853], ["O", 0.077, 0.8682, 0.6411], ["O", 0.0387, 0.3206, 0.9406], ["N", 0.4471, 0.6884, 0.7952], ["O", 0.9493, 0.9879, 0.5827], ["O", 0.9119, 0.9547, 0.7085], ["Sc", 0.8942, 0.8953, 0.5282], ["O", 0.5744, 0.6627, 0.5523], ["O", 0.8004, 0.4777, 0.5672], ["N", 0.3432, 0.3542, 0.9773], ["O", 0.0926, 0.5447, 0.8783], ["O", 0.7381, 0.241, 0.569], ["O", 0.0443, 0.7951, 0.5558], ["Sc", 0.0834, 0.3254, 0.6592], ["N", 0.3635, 0.6928, 0.8868], ["N", 0.0, 0.7647, 0.8236], ["N", 0.6786, 0.9777, 0.946], ["O", 0.9055, 0.6437, 0.923], ["Sc", 0.9173, 0.7895, 0.6143], ["O", 0.8918, 0.8654, 0.894], ["O", 0.4748, 0.1668, 0.9524], ["Zr", 0.5419, 0.0709, 0.8298], ["O", 0.6076, 0.6156, 0.7271], ["Zr", 0.0238, 0.9811, 0.9255], ["N", 0.7485, 0.817, 0.4879], ["Sc", 0.1138, 0.9397, 0.5852], ["O", 0.2518, 0.3331, 0.5615], ["Sc", 0.8119, 0.1178, 0.7799], ["Sc", 0.5412, 0.6376, 0.9072], ["Sc", 0.7198, 0.3136, 0.8398], ["Sc", 0.1461, 0.2002, 0.5303], ["O", 0.7283, 0.7345, 0.7928], ["Sc", 0.2748, 0.3014, 0.8221], ["Sc", 0.4577, 0.5132, 0.7932], ["O", 0.6185, 0.6203, 0.4566], ["O", 0.8906, 0.4923, 0.7814], ["Zr", 0.2564, 0.4624, 0.603], ["N", 0.496, 0.1753, 0.5599], ["N", 0.7094, 0.4008, 0.6418], ["O", 0.4712, 0.8743, 0.5629], ["O", 0.4736, 0.4391, 0.4885], ["N", 0.734, 0.2517, 0.4873], ["O", 0.8616, 0.6391, 0.6397], ["N", 0.4779, 0.9402, 0.7909], ["Sc", 0.571, 0.7859, 0.7631], ["O", 0.1066, 0.025, 0.7572], ["O", 0.9076, 0.1197, 0.9222], ["Sc", 0.868, 0.1441, 0.5965], ["O", 0.2678, 0.6246, 0.5748], ["Zr", 0.7547, 0.9911, 0.6833], ["O", 0.8919, 0.394, 0.8674], ["O", 0.251, 0.5837, 0.9545], ["N", 0.2916, 0.7546, 0.5021], ["O", 0.4134, 0.1487, 0.7382], ["N", 0.1148, 0.6219, 0.4687], ["O", 0.5116, 0.2858, 0.6752], ["Sc", 0.0563, 0.9462, 0.8147], ["Sc", 0.296, 0.527, 0.8894], ["N", 0.4205, 0.9791, 0.8807], ["O", 0.7766, 0.8522, 0.6424], ["Zr", 0.7173, 0.7084, 0.6779], ["Zr", 0.4217, 0.332, 0.5367], ["O", 0.2432, 0.323, 0.7613], ["O", 0.2488, 0.1217, 0.8086], ["O", 0.9788, 0.2331, 0.5503], ["O", 0.1134, 0.547, 0.7772], ["Zr", 0.4005, 0.0267, 0.541], ["Sc", 0.99, 0.5619, 0.7309], ["Sc", 0.9885, 0.2192, 0.8724], ["N", 0.235, 0.8719, 0.8108], ["Sc", 0.9511, 0.4756, 0.9171], ["O", 0.6395, 0.2312, 0.8872], ["O", 0.2716, 0.9152, 0.7123], ["N", 0.5177, 0.0247, 0.4913], ["Sc", 0.023, 0.4657, 0.8227], ["N", 0.1548, 0.0774, 0.9597], ["N", 0.9668, 0.4284, 0.6887], ["O", 0.9357, 0.2323, 0.6447]]}, "definitions": "The barrier for holes is the channel's valence edge less the insulator's, and that for electrons is the insulator's conduction edge less the channel's. By our own rule, the glass's valence edge passes over one filled level for every 20 anions, which in oxides usually puts it 0.2 to 0.7 eV under the highest, and with nitrogen can put it further. Its conduction edge passes over up to as many empty levels that are spread over fewer than ten atoms.", "run_times": ["r²SCAN and HSE06 on the channel's crystal in our DFT code (8 atoms): 44 s on 16 vCPUs (Intel Xeon).", "melt, quench and vibrations of the glass with PET-MAD, 6 runs (107 atoms): 823 to 3,523 s each on 4 vCPUs (AMD EPYC, Intel Xeon).", "r²SCAN relaxation of the glass in our DFT code, 6 runs (107 atoms): 228 to 383 s each on 16 vCPUs (AMD EPYC, Intel Xeon).", "levels of the glass in our DFT code, once with HSE06 and twice with dielectric-dependent PBE0, 6 runs (107 atoms): 353 to 442 s each on 16 vCPUs (AMD EPYC, Intel Xeon).", "melt and quench of the insulator on the channel with PET-MAD, 10 runs (231 atoms): 633 to 2,137 s each on 16 vCPUs (AMD EPYC, Intel Xeon).", "r²SCAN relaxation of the stack in our DFT code, 10 runs (231 atoms): 334 to 1,111 s each on 16 vCPUs (AMD EPYC, Intel Xeon)."]}